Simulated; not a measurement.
{"property": "core-level binding energies and their shifts (XPS)", "surface": "Mo(110), with half a layer of O in threefold hollows (2×1)", "species": "MeSO3H (methanesulfonic acid), adsorbed whole. 1 of its O is bonded to 1 Mo of the surface. It donates 1 hydrogen bond.", "structure_from": "r²SCAN+rVV10 in our DFT code relaxed it, after a search with a learned potential. It's the lowest structure found in which the adsorbate stays whole, but the search also met a lower product of a reaction. In that functional it lies at -1.27 eV from the clean slab and the free adsorbate.", "series": ["Core levels after adsorption of MeSO3H on metals with adsorbed O, changing the metal, with its usual cover of O", "Core levels after adsorption of MeSO3H on the metals, nitrides and oxides that meet in selective deposition, changing the surface"], "slab": "The slab was cut from the bulk crystal, with 4 atomic layers. The lowest 2 are held at the bulk's places. Here its cell has 64 Mo, 11 O, C, S and 4 H in all, on 1.12 nm², which makes 0.89 of the added species per nm². The pattern of O is borrowed from W(110).", "definition": "A binding energy is the energy that takes one electron out of that atom's core shell, with the other electrons relaxed and the nuclei held, as in the main line of an X-ray photoelectron spectrum (XPS). It counts from the Fermi level. For a shift from a gas, the clean face's work function is added. A shift is this line less the other, so that a positive one is a higher binding energy. Its initial-state part is the change in the depth of the shell's Kohn–Sham level without a hole, and its final-state part is the rest, which is negative where the hole is better screened. Satellites, multiplets and vibrations are left out.", "method": "Plane-wave PAW DFT in VASP 6.6.1, in r²SCAN, RPBE and PBEsol, all on that one structure, with a cutoff of 450 eV, real-space projectors, Gaussian smearing of 0.15 eV, a Γ-centred 3×3 mesh, and the Coulomb kernel cut off across the vacuum. The PAW files are Mo_sv, O, C, S_GW and H. Each energy is the difference of two self-consistent total energies, with and without the hole (ΔSCF). The hole is spherical and has no spin, and the rest of the core is frozen. The runs have no spin. The electron goes to the Fermi level. Our own classical correction, for a charge and its mirror image with the calculated dipole, takes out the repulsion of the hole's periodic images. Charges are Bader's, from critic2, and count the hole's own. They're only a rough guide to a shift, since a hole makes its atom's basin swell, and the border between two atoms of one element moves easily. So a species' gain of Bader electrons overstates what the hole draws from the slab, most of all where its atom is bonded to the surface. A bond here is a distance within about 0.4 Å of the sum of two covalent radii.", "scale": "The calculation gives only differences, so each functional is made to match one measured line of each element, which no shift depends on: O 1s at 539.9 eV in H2O gas (as given by Ozaki et al., 2016); S 2p3/2 at 170.2 eV in H2S gas (as given by Jolly, 1980); C 1s at 290.84 eV in CH4 gas (as given by Wang and Chong, 2025); Mo 3d5/2 at 227.9 eV from the Fermi level in molybdenum (as given by the X-Ray Data Booklet).", "known_errors": "Our lab check was on faces of metals, clean and with atoms or small molecules. r²SCAN missed 19 measured shifts of the substrate's own top atoms by 0.07 eV on average, or 20% of their mean size (RPBE by 0.06 eV and PBEsol by 0.06 eV), and by 0.1 at most, and had the right sign in 15 of the 15 of 0.2 eV or more. It missed 34 binding energies by 0.20 eV on average, or 0.05% (RPBE by 0.26 eV and PBEsol by 0.27 eV), and by 0.7 at most. In a change of those from one species or surface to another it missed by 0.29 eV, or 23% of the changes' mean size. That met our own marks. It had no case like this one, with such a species on this sort of substrate, so these values' errors may be larger. On the molecules by which we chose the PAW files, r²SCAN's shifts differed on average from those of all-electron PySCF, whose whole core relaxes, by 0.03 eV for O (2%; 8 molecules; 0.05 eV in the final-state part alone), 0.29 eV for S (6%; 6 molecules; 0.05 eV in the final-state part alone), 0.05 eV for C (1%; 10 molecules; 0.03 eV in the final-state part alone) and 0.17 eV for Mo (3%; 4 molecules; 0.04 eV in the final-state part alone). In tests on Al, Cu or Ru, a line moved by 0.02 eV on average and 0.07 at most with the holes twice as far apart, at the same coverage (6 holes, in PBEsol); by 0.01 eV on average and 0.02 at most with a finer k-mesh (6 holes, in PBEsol); by 0.04 eV on average and 0.14 at most with a cutoff of 600 eV and exact projectors (6 holes, in r²SCAN). At the top of a tall species the holes' distance moved one by 0.11 eV. No thicker slab of a metal was tested. No shift of a surface species from a free molecule was checked against measurements, and such a one also has the error of the face's vacuum level. The lines are for this coverage, and include the field of the species in the other cells. In three PBEsol tests outside metals, a quarter of the coverage moved a line by 0.14 to 0.37 eV, or 14 to 27% of the species' change to the vacuum level. A line also depends on its structure: bonds 0.02 Å shorter moved one molecule's Hf 4f by 0.22 eV.", "substrate": {"about": "Its own lines are of a hole in a supercell of 64 atoms of the bulk crystal, at the slab's calculated lattice. The scales' crystals have lattices of their own, so even a pure metal's line can differ a little from the one that sets its scale.", "binding_energy_eV": {"Mo 3d5/2": {"r²SCAN": 227.9, "RPBE": 227.9, "PBEsol": 227.9}}, "clean_face's_work_function_eV": {"r²SCAN": 5.09, "RPBE": 4.9, "PBEsol": 5.16}, "work_function_with_the_species_in_r²SCAN_eV": 4.9}, "lines": [{"line": "O 1s", "atom": "O1", "which_is": "O in MeSO3H, bonded to S, and to Mo of the surface", "atoms_like_it_with_itself": 1, "bond_lengths_ang": {"S": [1.48], "surface Mo": [2.23]}, "height_over_the_clean_face's_outermost_heavy_atom_ang": 1.1, "binding_energy_eV": {"r²SCAN": 532.26, "RPBE": 532.18, "PBEsol": 532.27}, "shifts": [{"from": "free MeSO3H's O bonded to S (the one at 538.48 eV in r²SCAN, 1.43 Å from its heavy neighbour)", "eV": {"r²SCAN": -1.13, "RPBE": -1.29, "PBEsol": -1.14}, "initial-state_part_in_r²SCAN_eV": 1.46, "final-state_part_in_r²SCAN_eV": -2.59}], "in_r²SCAN": {"bader_charge_without_and_with_the_hole_e": [-1.37, -0.8], "species'_gain_of_bader_electrons_with_the_hole": 0.27, "correction_for_the_hole's_images_already_included_eV": -0.1}}, {"line": "S 2p3/2", "atom": "S2", "which_is": "S in MeSO3H, bonded to 3 O and C", "atoms_like_it_with_itself": 1, "bond_lengths_ang": {"O": [1.42, 1.48, 1.54], "C": [1.76]}, "height_over_the_clean_face's_outermost_heavy_atom_ang": 2.4, "binding_energy_eV": {"r²SCAN": 168.64, "RPBE": 168.38, "PBEsol": 168.22}, "shifts": [{"from": "free MeSO3H's S bonded to 3 O and C", "eV": {"r²SCAN": -1.13, "RPBE": -1.25, "PBEsol": -1.17}, "initial-state_part_in_r²SCAN_eV": 0.98, "final-state_part_in_r²SCAN_eV": -2.11}], "in_r²SCAN": {"bader_charge_without_and_with_the_hole_e": [3.17, 2.27], "species'_gain_of_bader_electrons_with_the_hole": 0.38, "correction_for_the_hole's_images_already_included_eV": -0.14}}, {"line": "C 1s", "atom": "C3", "which_is": "C in MeSO3H, bonded to 3 H and S", "atoms_like_it_with_itself": 1, "bond_lengths_ang": {"H": [1.09, 1.09, 1.09], "S": [1.76]}, "height_over_the_clean_face's_outermost_heavy_atom_ang": 2.8, "binding_energy_eV": {"r²SCAN": 285.79, "RPBE": 285.81, "PBEsol": 285.7}, "shifts": [{"from": "free MeSO3H's C bonded to 3 H and S", "eV": {"r²SCAN": -1.25, "RPBE": -1.3, "PBEsol": -1.24}, "initial-state_part_in_r²SCAN_eV": 0.42, "final-state_part_in_r²SCAN_eV": -1.67}], "in_r²SCAN": {"bader_charge_without_and_with_the_hole_e": [-0.2, -1.17], "species'_gain_of_bader_electrons_with_the_hole": 0.25, "correction_for_the_hole's_images_already_included_eV": -0.25}}, {"line": "O 1s", "atom": "O4", "which_is": "O in MeSO3H, bonded to H and S", "atoms_like_it_with_itself": 1, "bond_lengths_ang": {"H": [1.04], "S": [1.54]}, "hydrogen_bonds": ["donated to O, 1.48 Å from the H"], "height_over_the_clean_face's_outermost_heavy_atom_ang": 2.4, "binding_energy_eV": {"r²SCAN": 533.24, "RPBE": 533.16, "PBEsol": 533.15}, "shifts": [{"from": "free MeSO3H's O bonded to H and S", "eV": {"r²SCAN": -1.96, "RPBE": -2.05, "PBEsol": -1.94}, "initial-state_part_in_r²SCAN_eV": 0.21, "final-state_part_in_r²SCAN_eV": -2.17}], "in_r²SCAN": {"bader_charge_without_and_with_the_hole_e": [-1.33, -0.78], "species'_gain_of_bader_electrons_with_the_hole": 0.3, "correction_for_the_hole's_images_already_included_eV": -0.14}}, {"line": "O 1s", "atom": "O5", "which_is": "O in MeSO3H, bonded to S", "atoms_like_it_with_itself": 1, "bond_lengths_ang": {"S": [1.42]}, "height_over_the_clean_face's_outermost_heavy_atom_ang": 3.4, "binding_energy_eV": {"r²SCAN": 532.23, "RPBE": 532.22, "PBEsol": 532.22}, "shifts": [{"from": "free MeSO3H's O bonded to S", "eV": {"r²SCAN": -1.07, "RPBE": -1.16, "PBEsol": -1.1}, "initial-state_part_in_r²SCAN_eV": 0.68, "final-state_part_in_r²SCAN_eV": -1.75}], "in_r²SCAN": {"bader_charge_without_and_with_the_hole_e": [-1.29, -0.74], "species'_gain_of_bader_electrons_with_the_hole": 0.29, "correction_for_the_hole's_images_already_included_eV": -0.26}}, {"line": "Mo 3d5/2", "atom": "Mo6", "which_is": "surface Mo bonded to O and 10 Mo, and to O of the species", "atoms_like_it_with_itself": 1, "bond_lengths_ang": {"O": [2.11], "Mo": "2.60 to 3.24", "species O": [2.23]}, "height_over_the_clean_face's_outermost_heavy_atom_ang": -1.1, "binding_energy_eV": {"r²SCAN": 228.2, "RPBE": 228.15, "PBEsol": 228.16}, "shifts": [{"from": "the substrate's own line", "eV": {"r²SCAN": 0.31, "RPBE": 0.25, "PBEsol": 0.26}, "initial-state_part_in_r²SCAN_eV": 0.46, "final-state_part_in_r²SCAN_eV": -0.15}], "in_r²SCAN": {"bader_charge_without_and_with_the_hole_e": [0.54, 0.11], "correction_for_the_hole's_images_already_included_eV": 0.0}}], "agreement_of_the_functionals": {"shifts_whose_sign_they_agree_on": 6, "shifts_whose_sign_they_disagree_on": 0, "their_mean_span": "0.10 eV, or 8% of the shifts' mean size"}, "clean_face's_top_atoms'_binding_energies_in_r²SCAN_eV": ["O bonded to 3 Mo, 0.0 Å deep: 530.12", "Mo bonded to 2 O and 10 Mo, 1.1 Å deep: 228.29", "Mo bonded to O and 10 Mo, 1.2 Å deep: 228.05", "Mo bonded to 14 Mo, 3.4 Å deep: 228.01"], "structure": {"about": "In Å, with z along the outward normal. The atoms with lines are numbered, and the rest of the species and the slab's nearest atoms follow.", "cell_ang": [[10.891, 0.0, 0.0], [-3.63, 10.268, 0.0], [0.0, 0.0, 22.0]], "atoms": ["O1 0.00 0.00 0.00", "S2 0.59 0.07 1.36", "C3 0.77 1.76 1.79", "O4 2.02 -0.48 1.30", "O5 -0.16 -0.60 2.36", "Mo6 0.48 0.51 -2.12", "H 1.27 1.79 2.76", "H -0.23 2.18 1.87", "H 1.35 2.26 1.02", "H 2.35 -0.76 0.35", "O 2.81 -1.17 -0.99", "O 2.03 1.45 -1.03", "Mo -2.11 0.43 -2.18", "O 1.02 3.94 -1.06", "Mo 1.40 -2.04 -2.26", "Mo -0.40 3.11 -2.25", "Mo -0.31 -0.79 -4.42", "Mo 1.52 1.77 -4.39", "Mo 3.35 0.45 -2.19", "O -2.63 -1.20 -1.07", "Mo -1.20 1.76 -4.42", "Mo -1.20 -2.14 -2.18", "Mo 2.45 3.02 -2.20", "Mo 2.41 -0.79 -4.37", "Mo 4.25 -2.12 -2.15", "O 3.72 -3.75 -1.04"]}, "run_times": ["the ground state of a slab in VASP, in PBEsol and then RPBE and then r²SCAN (81 atoms): 3,580 s on 16 vCPUs (AMD EPYC).", "a core hole of a slab in VASP, in PBEsol and then RPBE and then r²SCAN, 6 runs (81 atoms): 2,907 to 4,529 s each on 16 vCPUs (AMD EPYC, Intel Xeon)."]}